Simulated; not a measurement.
{"formula": "Zr2TaNbGe2", "space_group": "Immm", "property": "electron–phonon coupling and superconductivity", "method": {"name": "Harmonic phonons and their coupling to the electrons by linear response in r²SCAN, without spin–orbit coupling, and then the isotropic Eliashberg equations, with an assumed μ* of 0.13, the conventional value (arXiv:cond-mat/9604124), which we take at the phonons' root mean square energy", "program": "dft", "known_error": "In our tests on 39 superconductors it gave 0.3 to 5.5 times the measured transition temperature, and typically 1.3 times, on 20 its λ was typically 1.5 times the value inferred from experiment, and a few metals that hardly superconduct, or don't, got transitions of up to 12 K."}, "notes": ["The mesh of phonons stands for a supercell 11 Å wide. The electrons' smearing of 0.4 eV, with which the phonons were calculated, can hide a weak charge-density wave. For the sums over the Fermi surface, the phonons and their coupling were interpolated onto a much denser mesh.", "Spin–orbit coupling is left out, which may matter with Ta.", "A transition temperature of zero means that none was found down to 0.1 K."], "caution": "Some of these results are doubtful; see the notes after them.", "structure": {"cell": {"a": 3.846, "b": 3.894, "c": 14.927}, "sites": [["Zr", "4i", 0, 0, 0.3234], ["Ta", "2b", 0, 0.5, 0.5], ["Nb", "2d", 0.5, 0, 0.5], ["Ge", "4i", 0, 0, 0.1345]], "relaxed_in": "r²SCAN", "starting_structure": "a calculated one from the Open Quantum Materials Database"}, "values": {"electron_phonon_coupling_lambda": 0.3, "lambda_by_the_element_that_moves": {"Zr": 0.09, "Ta": 0.08, "Nb": 0.05, "Ge": 0.08}, "three_lowest_branches_share_of_lambda_percent": 33, "most_strongly_coupled_share_of_the_zone_that_gives_half_of_lambda_percent": 42, "superconducting_temperature_K": 0.0, "superconducting_temperature_at_other_mu_star_K": {"0.10": 0, "0.16": 0}, "superconducting_temperature_anisotropic_K": 0.0, "sommerfeld_coefficient_with_phonon_enhancement_mJ_per_K2_per_mol_of_formula_units": 7.9, "states_of_both_spins_at_fermi_level_per_eV_per_atom": 0.43, "plasma_energy_eV": 4.3, "root_mean_square_fermi_speed_1e6_m_per_s": 0.56, "coupling_weighted_logarithmic_mean_phonon_energy_meV": 17, "coupling_weighted_root_mean_square_phonon_energy_meV": 20, "lambda_times_mean_square_phonon_energy_meV2": 130, "phonon_energy_below_which_half_of_lambda_lies_meV": 18, "highest_phonon_energy_meV": 34}, "ground_state": {"method": "r²SCAN", "program": "dft", "energy_above_hull_meV_per_atom": 0, "magnetic_order": "none"}, "notes_on_the_results": {"notes": ["With an eighth of the points on the mesh for the Fermi surface, λ comes out within 1%. The full mesh's density of states is within 3% of the converged one. The phonons' own mesh wasn't refined. The phonons were calculated directly at none of the wavevectors that would double the primitive cell, so an instability there could be missed."]}, "run_times": {"this_property": ["r²SCAN single point, 2 runs (6 atoms): 6 s (72 k-points) and 22 s (800 k-points) on 4 vCPUs (Intel Xeon).", "r²SCAN relaxation (6 atoms, 384 k-points, 2 steps): 17 s on 4 vCPUs (Intel Xeon).", "r²SCAN DFPT electron–phonon coupling with its ground state, Boltzmann resistivity and Eliashberg equations (6 atoms, 243 k-points, 9-point q-mesh, 4,608-point fine k- and q-mesh): 17 min on 16 vCPUs (AMD EPYC).", "Together these used 4.5 vCPU-hours."]}}